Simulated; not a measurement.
{"formula": "In2TeSe", "space_group": "P-6m2", "property": "piezoelectric response", "method": {"name": "r²SCAN+rVV10, from the Berry phases and stresses of strained cells, the Born charges and the vibrations at Γ, at 0 K, with the response to a field in r²SCAN", "program": "dft", "known_error": "In our tests of r²SCAN on three crystals like wurtzite, d₃₃ was 2 to 20% from the measured one, and a soft crystal's coefficients, or those whose electrons' and atoms' parts largely cancel, can be much further off."}, "notes": ["The coefficients are the independent ones of one domain, in Voigt's notation, with x along a and y in the plane of a and b. e is for a held strain, and d for a free crystal.", "The values leave out spin–orbit coupling."], "caution": "Some of these results are doubtful; see the notes after them.", "structure": {"cell": {"a": 4.169, "c": 17.249}, "sites": [["In", "2g", 0, 0, 0.0803], ["In", "2h", "1/3", "2/3", 0.419], ["Te", "2i", "2/3", "1/3", 0.1647], ["Se", "2g", 0, 0, 0.3504]], "relaxed_in": "r²SCAN+rVV10", "starting_structure": "a calculated one, made by putting other elements into a structure from the Materials Project or the Crystallography Open Database and relaxing it with the learned potential PET-OMat"}, "values": {"largest_longitudinal_e_C_per_m2": 0.02, "largest_longitudinal_d_pC_per_N": 0.4, "largest_shear_d_pC_per_N": 0.7, "size_of_hydrostatic_d_pC_per_N": 0.0, "largest_longitudinal_g_mV_m_per_N": 3.6, "largest_thickness_coupling_k2_percent": 0.0, "largest_shear_thickness_coupling_k2_percent": 0.0, "largest_clamped_film_e31f_C_per_m2": 0.02, "largest_harvesting_figure_GPa": 0.0, "e_C_per_m2": {"e22": 0.02}, "d_pC_per_N": {"d22": 0.4}, "elastic_constants_GPa": {"C11": 63.0, "C12": 21.4, "C13": 11.8, "C33": 30.1, "C44": 9.9}}, "ground_state": {"method": "r²SCAN+rVV10", "program": "dft", "energy_above_hull_meV_per_atom": 19, "magnetic_order": "none"}, "notes_on_the_results": {"notes": ["The longitudinal e is largest in size along the lattice's [1 −1 0], at +0.02 C/m². Of that, +0.54 comes from the electrons with the atoms held, and −0.52 from the atoms' shifts, to which the vibration at 149 cm⁻¹ (52% In and 48% Te, by kinetic energy) gives −0.30.", "A plate's most nearly longitudinal thickness vibration has a coupling k² of under 0.1%, however the plate is cut. A shear thickness vibration's k² is under 0.1% in any cut.", "In a film that its substrate holds in the plane, the transverse coefficient e₃₁,f, which is the charge on its faces for a stretch in the plane, is up to 0.02 C/m² in size, with the film's normal along the lattice's [1 −1 0]. The harvesting figure e₃₁,f²/ε is under 0.1 GPa.", "In size, the largest longitudinal d is 0.4 pC/N, along the lattice's [1 −1 0]. The largest voltage coefficient g of a plate with electrodes on its faces, which is d over the free crystal's permittivity, both along its normal, is 3.6 mV m/N, along the lattice's [1 −1 0]. The largest shear coefficient of any cut is 0.7 pC/N in size, with the field along a, and the shear in a plane that contains the field. The crystal isn't polar, so an equal pressure on all sides gives no polarisation.", "No total e here reaches 0.1 C/m², and two programs' values can differ by 0.02 C/m², so e and the figures that follow from it are rough.", "The lowest vibration at Γ, at 18 cm⁻¹, is too near zero to tell whether the crystal would distort.", "The remaining notes are on the crystal's structure and ground state.", "In r²SCAN+rVV10, a gap as narrow as this crystal's is often half the real one, or less."]}, "run_times": {"this_property": ["r²SCAN+rVV10 finite-difference Γ-point phonons with their ground state (8 atoms, 243 k-points): 61 s on 16 vCPUs (AMD EPYC).", "r²SCAN DFPT permittivity and Born charges with their ground state (8 atoms, 243 k-points, further k-points of its own for the field's response): 10 min on 4 vCPUs (AMD EPYC 7R43).", "r²SCAN+rVV10 single point with Berry-phase polarisation, 3 runs (8 atoms, 363 k-points): 76 to 79 s each on 4 vCPUs (AMD EPYC), summing to 3.9 min.", "r²SCAN+rVV10 single point with Berry-phase polarisation, 2 runs (8 atoms, 363 k-points): 68 to 79 s each on 16 vCPUs (AMD EPYC).", "Together these used 1.9 vCPU-hours."]}}